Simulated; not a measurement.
{"formula": "Y3RhPt2Al2Sn", "space_group": "Amm2", "property": "optical response and colour of a metal", "method": {"name": "r²SCAN", "program": "dft", "known_error": "In our tests on 21 metals, its reflectance near 633 nm missed the measured one by 4 percentage points in the median, but by 19 to 28 in copper, TiN and AuAl₂, and in an earlier test by 38 in VN."}, "notes": ["The spectrum is that of independent particles, without local fields or spin–orbit coupling. The free electrons' damping isn't calculated, but taken as 0.1 eV. The transitions between bands are smeared by 0.1 eV, and their lifetimes, which would smooth peaks and dips, are left out.", "A reflectance is a flat surface's at normal incidence, and the colour is that of its mirror reflection in daylight. They and ε are means over polarisations. The film is free-standing and has that mean ε, and the sunlight is AM1.5G. The sphere is far smaller than the wavelength, and a value for a range is a mean over photon energy. The dip is the lowest clear local minimum from 390 to 750 nm, and its place is only rough.", "The lowest plasmon is taken as the first energy at which ε₁ rises through zero with an ε₂ under 2, or under 5 if that zero is sharp. The strongest peak of energy loss can lie far higher. Over 8 eV ε₁ often grazes zero, so the plasmon can be many eV wide, and another zero could have counted. Its energy hasn't been tested against measurement."], "structure": {"cell": {"a": 3.885, "b": 12.606, "c": 7.424}, "sites": [["Y", "2a", 0, 0, 0], ["Y", "4d", 0, 0.208, 0.3852], ["Rh", "2a", 0, 0, 0.614], ["Pt", "4e", 0.5, 0.1714, 0.0862], ["Al", "4e", 0.5, 0.121, 0.7155], ["Sn", "2b", 0.5, 0, 0.3492]], "relaxed_in": "r²SCAN", "starting_structure": "a calculated one from the Open Quantum Materials Database"}, "values": {"unscreened_plasma_energy_of_free_electrons_eV": 3.79, "least_unscreened_plasma_energy_over_polarisations_eV": 2.8, "polarisation_of_plasmon_and_onset": "along a", "lowest_plasmon_eV": 15.1, "interband_onset_eV": null, "reflectance_percent": {"450 nm": 47, "550 nm": 47, "633 nm": 48, "650 nm": 48}, "permittivity_at_633_nm": {"ε1": 3.6, "ε2": 17}, "dip_in_reflectance": {"wavelength_nm": 480, "reflectance_percent": 45}, "interband_ε2": {"0.5 eV": 43, "0.75 eV": 29, "1 eV": 24, "1.25 eV": 22, "1.5 eV": 19, "2 eV": 17, "3 eV": 13, "5 eV": 8.9}, "colour_CIELAB": {"L*": 74, "a*": 1, "b*": 2, "C*": 2}, "sunlight_absorbed_by_an_opaque_piece_percent": 46, "daylight_through_a_10_nm_film_percent": 28, "width_of_hyperbolic_range_eV": 0.0, "absorption_of_a_small_sphere_in_water_um2_per_um3": {"400 to 700 nm": 15, "700 to 1350 nm": 7.1}, "mean_interband_ε2_from_800_to_2500_nm": 26}, "ground_state": {"method": "r²SCAN", "program": "dft", "energy_above_hull_meV_per_atom": 51, "magnetic_order": "none"}, "notes_on_the_results": {"notes": ["The free electrons' plasma energy is 3.79 eV (4.9 along a, 2.8 along b and 3.3 along c). The plasmon is given for light polarised along a, where the crystal conducts best. That polarisation's ε₁ first rises through zero at 1.57 eV, but with an ε₂ of 11 that is too damped to count as a plasmon. The lowest zero that is sharp, or has little loss, is the plasmon at 15.10 eV.", "For light polarised along a, the ε₂ of the transitions between bands is already over 1 at 0.3 eV, the lowest energy that is looked at, so no onset is given. A clear window, in which it stays under 1 just above the plasmon, is looked for only where the plasmon lies under 5 eV.", "At 633 nm, depending on the polarisation, it reflects 46% along a, 50% along b and 48% along c, a contrast of 4 points.", "The absorption of a small sphere of it in water has no strong, clear peak between 0.5 and 5 eV, but rises to 57 μm² per μm³ by 5 eV. The sphere's plasmon needs ε₁ near −3.5 and a small ε₂.", "From 0.88 eV to 1.69 eV, ε₁ is negative for one polarisation and positive for another, and that is the widest of several such stretches. But to count as hyperbolic it has to be larger in size than ε₂ in both, and no such range is 0.05 eV wide. Within that stretch it comes nearest at 1.40 eV, where ε is −4.2 + 13i along a, 5.4 + 24i along b and −5.4 + 28i along c."]}, "run_times": {"this_property": ["r²SCAN single point with independent-particle optics (9 atoms, 360 k-points, 90-point k-mesh for the optics, 139 bands, k·p interpolation between the k-points): 89 s on 4 vCPUs (AMD EPYC)."]}}